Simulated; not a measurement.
{"formula": "Ca2WO5", "space_group": "C2", "property": "band gap under pressure", "method": {"name": "r²SCAN, from cells of slightly less and more volume with the shape and atoms relaxed, at 0 K", "program": "dft", "known_error": "In our tests of r²SCAN on nine mostly stiff crystals without moments, the gap's dE/d ln V was on average 1.0 eV from the measured one and its dE/dP 7 meV per GPa, though a soft crystal's error per GPa can be many times that."}, "notes": ["The slopes leave out spin–orbit coupling, which can change them.", "The remaining notes are on the crystal's structure and ground state.", "In a wide-gap oxide of Ti, V, Nb, Ta, Mo or W, the gap in r²SCAN is typically 0 to 15% below the measured edge of absorption, by our tests."], "caution": "The crystal's structure or ground state is in some doubt; see the notes after the results.", "values": {"gap_slope_with_pressure_meV_per_GPa": -26.2, "gap_slope_with_log_volume_eV": 2.15, "least_direct_gap_slope_with_log_volume_eV": 1.47, "hydrostatic_bulk_modulus_GPa": 82.2}, "structure": {"cell": {"a": 10.57, "b": 4.236, "c": 6.498, "beta": 124.25}, "sites": [["Ca", "4c", 0.1922, 0, 0.7394], ["W", "2a", 0, 0.0603, 0], ["O", "2a", 0, 0.4826, 0], ["O", "4c", 0.0452, 0.9809, 0.3191], ["O", "4c", 0.2107, -0.0008, 0.125]], "relaxed_in": "r²SCAN", "starting_structure": "a calculated one from the Alexandria database"}, "ground_state": {"method": "r²SCAN", "program": "dft", "energy_above_hull_meV_per_atom": 71, "band_gap_eV": 3.95, "band_gap_with_spin_orbit_eV": 3.88, "magnetic_order": "none"}, "notes_on_the_results": {"notes": ["With 2% less and more volume (steps of 0.02 in ln V), and the shape and atoms relaxed, the pressure changes by +1.73 and −1.56 GPa, which is a bulk modulus of 82.2 GPa. Each 1% of volume changes a by 0.37%, b by 0.50% and c by 0.17%, and the angles too.", "The r²SCAN gap changes by −45 meV when squeezed and by +41 meV when stretched, so dE/d ln V is 2.15 eV and dE/dP is −26.2 meV per GPa.", "The least direct gap changes by −31 meV when squeezed and by +28 meV when stretched, so its dE/d ln V is 1.47 eV and its dE/dP is −17.9 meV per GPa.", "The remaining notes are on the crystal's structure and ground state.", "Another structure of this formula, one from the Materials Project in space group P2_1/c, lies 29 meV per atom below the crystal."]}, "run_times": {"this_property": ["r²SCAN relaxation in a fixed cell, 9 runs (8 atoms, 360 k-points): from 12 s (3 steps) to 39 s (6 steps) on 16 vCPUs (AMD EPYC), summing to 2.9 min.", "r²SCAN single point with band energies, 3 runs (8 atoms, 72 k-points, bands at 83 k-points): 15 to 16 s each on 4 vCPUs (AMD EPYC), summing to 47 s.", "Together these used 49 vCPU-minutes."]}}